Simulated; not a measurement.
{"material": "LiPdIn2", "structure_type": "space group Fm-3m", "space_group": "Fm-3m (225)", "method": "Plane-wave PAW DFT, on a perfect, fully ordered crystal. r²SCAN, PBEsol and RPBE each relaxed it at 0 K within its space group, and searched its primitive cell for a lower electronic or magnetic state. Each keeps its own lattice. The main method is r²SCAN, whose lattice and moments any further method takes, with no such search. Spin–orbit coupling is left out unless it's named. The linearised Boltzmann equation was solved with harmonic phonons and their couplings from density-functional perturbation theory. It leaves out thermal expansion, anharmonicity, defects, and scattering by other electrons or by spins. A mean resistivity is that of the mean conductivity. A mean free path is the Fermi surface's ρλ over the resistivity, unless it's weighted by the current.", "lab_check": "This method missed its lab check. At room temperature the main method differed from the measured phonon-limited resistivities of 10 compounds by a factor of 1.6 on average (7 too low). Studies of one compound can differ by 70%. It differed from 16 less certain values, most of which include defects' resistance, by a factor of 1.9 on average (15 too low).", "conventional_cell_by_method": {"r²SCAN": {"a_A": 6.5544}, "PBEsol": {"a_A": 6.5133}, "RPBE": {"a_A": 6.7217}}, "primitive_cell_in_r²SCAN": {"vectors_A": [[0.0, 3.2772, 3.2772], [3.2772, 0.0, 3.2772], [3.2772, 3.2772, 0.0]], "fractional_sites": [["Li", 0.0, 0.0, 0.0], ["Pd", 0.5, 0.5, 0.5], ["In", 0.25, 0.25, 0.25], ["In", 0.75, 0.75, 0.75]]}, "by_method": {"r²SCAN": {"resistivity_uohm_cm": {"295 K": 9.55, "373 K": 12.1, "673 K": 22.0}, "at_295_K": {"mean_free_path_nm": 12.7, "current_weighted_mean_free_path_nm": 13.8}, "on_the_0_K_Fermi_surface": {"electron_phonon_coupling": 0.403, "transport_coupling": 0.426, "log_mean_phonon_meV": 9.45, "squared_plasma_energy_eV2": 49.3}}, "PBEsol": {"resistivity_uohm_cm": {"295 K": 9.84, "373 K": 12.4, "673 K": 21.8}, "at_295_K": {"mean_free_path_nm": 12.3, "current_weighted_mean_free_path_nm": 13.4}, "on_the_0_K_Fermi_surface": {"electron_phonon_coupling": 0.427, "transport_coupling": 0.432, "log_mean_phonon_meV": 9.59, "squared_plasma_energy_eV2": 46.9}}, "RPBE": {"resistivity_uohm_cm": {"295 K": 10.5, "373 K": 13.3, "673 K": 24.4}, "at_295_K": {"mean_free_path_nm": 11.2, "current_weighted_mean_free_path_nm": 11.9}, "on_the_0_K_Fermi_surface": {"electron_phonon_coupling": 0.41, "transport_coupling": 0.425, "log_mean_phonon_meV": 8.61, "squared_plasma_energy_eV2": 46.8}}, "r²SCAN with spin–orbit coupling": {"resistivity_uohm_cm": {"295 K": 9.76, "373 K": 12.5, "673 K": 22.6}, "at_295_K": {"mean_free_path_nm": 12.6, "current_weighted_mean_free_path_nm": 13.6}, "on_the_0_K_Fermi_surface": {"electron_phonon_coupling": 0.399, "transport_coupling": 0.421, "log_mean_phonon_meV": 9.49, "squared_plasma_energy_eV2": 48.0}}}, "mean_resistivity_at_295_K": {"range_across_methods_as_percent_of_their_mean": 9.1, "over_copper's_in_the_same_functional": {"r²SCAN": 5.76, "PBEsol": 6.07, "RPBE": 5.61, "r²SCAN with spin–orbit coupling": 5.89}}, "convergence_in_r²SCAN_at_295_K": {"meshes": {"electrons": [16, 16, 16], "phonons": [4, 4, 4], "scattering": [16, 16, 16]}, "compared_with": "only a scattering mesh of half the divisions", "largest_change_of_the_resistivity_along_an_axis_percent": 0.4}, "run_times": ["r²SCAN relaxation of the crystal, with a search for lower electronic states, in the DFT code (4 atoms): 37 s on 32 vCPUs (Intel Xeon).", "PBEsol relaxation of the crystal, with a search for lower electronic states, in the DFT code (4 atoms): 47 s on 32 vCPUs (AMD EPYC).", "RPBE relaxation of the crystal, with a search for lower electronic states, in the DFT code (4 atoms): 17 s on 32 vCPUs (AMD EPYC).", "r²SCAN phonons and phonon-limited resistivity, in the DFT code, 2 runs (4 atoms): 38 to 52 s each on one H100.", "PBEsol phonons and phonon-limited resistivity, in the DFT code, 2 runs (4 atoms): 35 to 40 s each on one H100.", "RPBE phonons and phonon-limited resistivity, in the DFT code, 2 runs (4 atoms): 50 to 71 s each on one H100.", "r²SCAN with spin–orbit coupling phonons and phonon-limited resistivity, in the DFT code, 2 runs (4 atoms): 86 to 94 s each on one H100."]}